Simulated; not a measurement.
{"material": "amorphous HfO₂ on Ge", "family": "amorphous oxides melted in DFT on cubic channels", "design": {"channel": "Ge", "host": "Hf", "guest": null, "share": 0.4, "nitrogen": 0}, "what": "one periodic stack of amorphous HfO₂ and Ge(001), with two interfaces", "formula": "Hf41Ge88O98", "method": "A stack is periodic, with two abrupt interfaces on Ge(001), and has no native oxide, interlayer, hydrogen or fixed charge. The insulator has just enough extra anions to take the electrons of the faces' cut bonds. The insulator was first melted and quenched between the faces by the learned potential PET-MAD. It was melted again by Langevin dynamics in r²SCAN (420 eV, Γ point, steps of 3 fs, every mass set to 25 u), for 3.6 ps at 4500 K, and cooled over 8.1 ps. The channel was held as the potential had left it, and its outer three planes were freed below 1100 K. Then r²SCAN relaxed it for up to about eight steps at one k-point, with the channel's inner planes held, and lined up the two sides by the potentials at their atoms. The insulator's edges are medians over 6 cells of the glass alone, which PET-MAD quenched and r²SCAN relaxed. They are from PBE0 with 1/ε∞ of exact exchange, in one snapshot of PET-MAD's zero-point and 300 K vibrations. The channel's edges are HSE06's at r²SCAN's lattice, with the valence edge raised as spin–orbit coupling raises r²SCAN's. The code is our DFT code, but for the channel's lattice and spin–orbit shift and the glass's ε∞, which are VASP's.", "check_against_measurements": {"summary": "This method failed its check, on eight pairs whose measured values were already known, all by internal photoemission in one group. The insulator's conduction edge over the channel's valence edge was 0.46 eV off about its mean miss (root mean square), where 0.35 was asked. The same stacks gave about 0.6 without the DFT melt, and one value for every pair would give 0.22. The edge lay 0.4 eV too low on silicon, on average, with ZrO₂'s 0.9 eV too low, and 0.4 eV too high on Ge and GaAs. Barriers for holes weren't scored. The channel's gap, which the barrier for electrons subtracts, is unchecked, as are the density, the permittivity and the bonds.", "properties": {}}, "caveats": ["The channel's faces keep much of the shape that the potential gave them. In trials, about three quarters of silicon's bonds to the insulator outlasted the DFT melt, and a third of Ge's and GaAs's. A silica-rich glass may melt only in part, as half or more of a silica layer's bonds outlasted it too.", "A stack has a gap if r²SCAN gives it over 0.3 eV at its one k-point. The others are averaged in, and the mean is unsound if they are the majority.", "By our own rule, a cell is partly crystallised if its cations' strongest Bragg peak is over half a perfect crystal's. Glassy ones have 0.15 to 0.4 of it, and some lie between.", "The hybrid's gaps of these glasses can miss those of real films by about 2 eV either way. Silica's is 9.9 eV against a measured 8.9 (Afanas'ev and Stesmans, 2000)."], "against_photoemission": "In this design's mean, the insulator's conduction edge over the channel's valence edge is 0.55 eV above one group's measured value, and the barrier for holes is within 0.1 eV of what follows from that group's gap of the insulator. Without the DFT melt, the insulator's conduction edge over the channel's valence edge is 0.64 eV above one group's measured value, and the barrier for holes is within 0.1 eV of what follows from that group's gap of the insulator.", "this_stack": {"electron_barrier_ev": 2.535, "hole_barrier_ev": 3.08, "r2scan_gap_at_one_k_point_ev": 0.749}, "mean_of_all_stacks": {"electron_barrier_ev": 2.605, "hole_barrier_ev": 3.009, "percent_with_a_gap": 80.0}, "partly_crystallised": false, "strongest_bragg_peak_of_the_cations": 0.219, "mean_atom_of_the_channel_faces": {"bonds_to_insulator_anions": 2.062, "bonds_to_insulator_cations": 0.0, "bonds_along_the_face": 0.0, "share_with_under_four_bonds": 0.062}, "largest_force_left_ev_angstrom": 0.299, "without_the_dft_melt": {"electron_barrier_ev": 2.957, "hole_barrier_ev": 2.656}, "share_of_face_bonds_that_outlasted_the_dft_melt": 0.36, "share_of_insulator_bonds_that_outlasted_it": 0.17, "oxygen_oxygen_bonds": 0, "structure_from_learned_potential": {"lattice_angstrom": [[11.361, 0.0, 0.0], [0.0, 11.361, 0.0], [0.0, 0.0, 30.931]], "sites_fractional": [["Ge", 0.9499, 0.9652, 0.4652], ["Ge", 0.2482, 0.2255, 0.4481], ["Ge", 0.0135, 0.4885, 0.4707], ["Ge", 0.2364, 0.7108, 0.4658], ["Ge", 0.516, 0.9905, 0.4579], ["Ge", 0.7873, 0.2837, 0.464], ["Ge", 0.5473, 0.5464, 0.4631], ["Ge", 0.7546, 0.7451, 0.4476], ["Ge", 0.1183, 0.369, 0.4149], ["Ge", 0.3992, 0.1227, 0.4103], ["Ge", 0.1209, 0.8686, 0.4231], ["Ge", 0.3843, 0.6247, 0.416], ["Ge", 0.6352, 0.3836, 0.4187], ["Ge", 0.8756, 0.1244, 0.4149], ["Ge", 0.6228, 0.8674, 0.4067], ["Ge", 0.8983, 0.6151, 0.4154], ["Ge", 0.9977, 0.245, 0.3671], ["Ge", 0.2476, 0.997, 0.3718], ["Ge", 0.0063, 0.7528, 0.3693], ["Ge", 0.2517, 0.4981, 0.3704], ["Ge", 0.5118, 0.2617, 0.3679], ["Ge", 0.7488, 0.0038, 0.3671], ["Ge", 0.4938, 0.7459, 0.3653], ["Ge", 0.758, 0.5016, 0.3694], ["Ge", 0.125, 0.125, 0.3214], ["Ge", 0.375, 0.375, 0.3214], ["Ge", 0.125, 0.625, 0.3214], ["Ge", 0.375, 0.875, 0.3214], ["Ge", 0.625, 0.125, 0.3214], ["Ge", 0.875, 0.375, 0.3214], ["Ge", 0.625, 0.625, 0.3214], ["Ge", 0.875, 0.875, 0.3214], ["Ge", 0.0, 0.0, 0.2755], ["Ge", 0.25, 0.25, 0.2755], ["Ge", 0.0, 0.5, 0.2755], ["Ge", 0.25, 0.75, 0.2755], ["Ge", 0.5, 0.0, 0.2755], ["Ge", 0.75, 0.25, 0.2755], ["Ge", 0.5, 0.5, 0.2755], ["Ge", 0.75, 0.75, 0.2755], ["Ge", 0.125, 0.375, 0.2296], ["Ge", 0.375, 0.125, 0.2296], ["Ge", 0.125, 0.875, 0.2296], ["Ge", 0.375, 0.625, 0.2296], ["Ge", 0.625, 0.375, 0.2296], ["Ge", 0.875, 0.125, 0.2296], ["Ge", 0.625, 0.875, 0.2296], ["Ge", 0.875, 0.625, 0.2296], ["Ge", 0.0, 0.25, 0.1837], ["Ge", 0.25, 0.0, 0.1837], ["Ge", 0.0, 0.75, 0.1837], ["Ge", 0.25, 0.5, 0.1837], ["Ge", 0.5, 0.25, 0.1837], ["Ge", 0.75, 0.0, 0.1837], ["Ge", 0.5, 0.75, 0.1837], ["Ge", 0.75, 0.5, 0.1837], ["Ge", 0.125, 0.125, 0.1377], ["Ge", 0.375, 0.375, 0.1377], ["Ge", 0.125, 0.625, 0.1377], ["Ge", 0.375, 0.875, 0.1377], ["Ge", 0.625, 0.125, 0.1377], ["Ge", 0.875, 0.375, 0.1377], ["Ge", 0.625, 0.625, 0.1377], ["Ge", 0.875, 0.875, 0.1377], ["Ge", 0.0001, 0.0016, 0.0908], ["Ge", 0.2476, 0.2547, 0.0918], ["Ge", 0.0036, 0.5014, 0.0892], ["Ge", 0.2525, 0.7461, 0.0896], ["Ge", 0.4985, 0.0042, 0.0894], ["Ge", 0.7541, 0.245, 0.091], ["Ge", 0.4997, 0.5016, 0.0903], ["Ge", 0.7505, 0.7509, 0.0916], ["Ge", 0.1368, 0.3809, 0.0415], ["Ge", 0.3691, 0.1329, 0.0453], ["Ge", 0.1226, 0.8708, 0.0466], ["Ge", 0.3799, 0.6264, 0.0402], ["Ge", 0.626, 0.3687, 0.0477], ["Ge", 0.8801, 0.1277, 0.0417], ["Ge", 0.6334, 0.8824, 0.0451], ["Ge", 0.8667, 0.62, 0.0451], ["Ge", 0.9739, 0.2921, 0.9984], ["Ge", 0.232, 0.0121, 0.0041], ["Ge", 0.9841, 0.7582, 0.0009], ["Ge", 0.2958, 0.4702, 0.9928], ["Ge", 0.5001, 0.2568, 0.9989], ["Ge", 0.779, 0.976, 0.9952], ["Ge", 0.5285, 0.7435, 0.9986], ["Ge", 0.7353, 0.4956, 0.998], ["O", 0.456, 0.6104, 0.7814], ["O", 0.98, 0.2674, 0.9414], ["Hf", 0.9013, 0.3045, 0.8161], ["O", 0.4907, 0.1499, 0.8193], ["O", 0.6187, 0.6628, 0.8458], ["Hf", 0.9193, 0.7994, 0.9017], ["O", 0.673, 0.1268, 0.5813], ["O", 0.7223, 0.0399, 0.9488], ["O", 0.0374, 0.4658, 0.5288], ["O", 0.789, 0.234, 0.5174], ["Hf", 0.3161, 0.2714, 0.6105], ["Hf", 0.1415, 0.2823, 0.7742], ["Hf", 0.3721, 0.523, 0.7318], ["O", 0.9979, 0.1655, 0.7841], ["O", 0.7879, 0.9756, 0.6825], ["Hf", 0.8944, 0.4559, 0.9134], ["O", 0.4686, 0.0317, 0.8967], ["Hf", 0.5829, 0.2927, 0.8004], ["O", 0.8418, 0.625, 0.91], ["Hf", 0.732, 0.112, 0.7238], ["O", 0.2743, 0.74, 0.9445], ["Hf", 0.4918, 0.0083, 0.7753], ["O", 0.0601, 0.4894, 0.8992], ["Hf", 0.2734, 0.0979, 0.6987], ["Hf", 0.9434, 0.6417, 0.6437], ["Hf", 0.7872, 0.8293, 0.7243], ["O", 0.1855, 0.1952, 0.8906], ["Hf", 0.8977, 0.0229, 0.8343], ["O", 0.3573, 0.1586, 0.5646], ["O", 0.493, 0.5009, 0.5127], ["O", 0.9685, 0.4087, 0.6662], ["O", 0.0962, 0.6103, 0.6808], ["O", 0.4691, 0.37, 0.754], ["Hf", 0.06, 0.0063, 0.7593], ["O", 0.6841, 0.4088, 0.5683], ["O", 0.9237, 0.1778, 0.865], ["O", 0.3967, 0.9978, 0.7213], ["O", 0.9944, 0.8122, 0.6223], ["Hf", 0.6813, 0.2702, 0.6128], ["O", 0.2048, 0.1173, 0.7582], ["O", 0.1195, 0.0788, 0.973], ["O", 0.243, 0.4875, 0.9408], ["O", 0.5368, 0.8722, 0.8121], ["Hf", 0.2092, 0.8684, 0.8345], ["O", 0.9565, 0.9742, 0.901], ["O", 0.089, 0.7583, 0.87], ["Hf", 0.1392, 0.42, 0.683], ["Hf", 0.8597, 0.4156, 0.5563], ["Hf", 0.6389, 0.6139, 0.7756], ["O", 0.8773, 0.8588, 0.9746], ["O", 0.425, 0.3851, 0.9777], ["O", 0.6924, 0.3987, 0.6698], ["O", 0.7568, 0.7441, 0.7836], ["O", 0.1589, 0.571, 0.4756], ["Hf", 0.6633, 0.5862, 0.6674], ["Hf", 0.0486, 0.1195, 0.9154], ["O", 0.1279, 0.9666, 0.6977], ["Hf", 0.5, 0.4889, 0.5767], ["O", 0.2719, 0.7075, 0.5207], ["Hf", 0.7556, 0.0535, 0.5321], ["O", 0.7572, 0.2338, 0.7821], ["O", 0.8804, 0.4179, 0.9836], ["O", 0.5121, 0.509, 0.6928], ["O", 0.0735, 0.3553, 0.8304], ["Hf", 0.214, 0.5498, 0.5467], ["O", 0.2293, 0.0933, 0.6346], ["O", 0.7879, 0.7538, 0.6538], ["O", 0.6539, 0.656, 0.4788], ["O", 0.2717, 0.2698, 0.8195], ["O", 0.1331, 0.6007, 0.5996], ["O", 0.9625, 0.7903, 0.7158], ["O", 0.8693, 0.2862, 0.6014], ["O", 0.2712, 0.5359, 0.8578], ["O", 0.5697, 0.1805, 0.7436], ["O", 0.1437, 0.3152, 0.6244], ["O", 0.5253, 0.4355, 0.8376], ["O", 0.8773, 0.845, 0.8407], ["O", 0.4043, 0.949, 0.4947], ["O", 0.1919, 0.1316, 0.4877], ["O", 0.4995, 0.5568, 0.9071], ["Hf", 0.6282, 0.1008, 0.8996], ["O", 0.7108, 0.4626, 0.761], ["O", 0.7183, 0.0178, 0.8507], ["Hf", 0.4334, 0.6023, 0.8476], ["O", 0.2963, 0.6734, 0.7104], ["O", 0.8305, 0.4136, 0.858], ["O", 0.2185, 0.4295, 0.7434], ["O", 0.3139, 0.4069, 0.5655], ["O", 0.6573, 0.962, 0.7485], ["O", 0.5684, 0.23, 0.9481], ["O", 0.3656, 0.6113, 0.5888], ["Hf", 0.2078, 0.3714, 0.8728], ["O", 0.0733, 0.9838, 0.8246], ["Hf", 0.3706, 0.8703, 0.9203], ["O", 0.8651, 0.2208, 0.6955], ["O", 0.6408, 0.7011, 0.7181], ["Hf", 0.6569, 0.649, 0.9162], ["O", 0.352, 0.953, 0.9759], ["O", 0.6327, 0.052, 0.4868], ["O", 0.7275, 0.8089, 0.9006], ["Hf", 0.5284, 0.3117, 0.6944], ["O", 0.9314, 0.0392, 0.5137], ["O", 0.6367, 0.2599, 0.8698], ["Hf", 0.8416, 0.4012, 0.7148], ["O", 0.1153, 0.2461, 0.7016], ["O", 0.3432, 0.7591, 0.8617], ["O", 0.8609, 0.419, 0.4838], ["O", 0.88, 0.5522, 0.5947], ["O", 0.8364, 0.5695, 0.6914], ["O", 0.6469, 0.64, 0.9844], ["O", 0.976, 0.0516, 0.6268], ["Hf", 0.1287, 0.9474, 0.6227], ["Hf", 0.99, 0.2255, 0.6477], ["Hf", 0.8455, 0.9096, 0.6259], ["Hf", 0.2883, 0.0383, 0.5296], ["O", 0.5007, 0.3366, 0.6171], ["O", 0.6417, 0.1829, 0.67], ["O", 0.5234, 0.7817, 0.9419], ["O", 0.9657, 0.3865, 0.7597], ["O", 0.3713, 0.2393, 0.6767], ["O", 0.2213, 0.8115, 0.6495], ["O", 0.3319, 0.9913, 0.8136], ["O", 0.1619, 0.8416, 0.7703], ["O", 0.7711, 0.9149, 0.5709], ["O", 0.8324, 0.8586, 0.4766], ["Hf", 0.5312, 0.3749, 0.9036], ["O", 0.1822, 0.9424, 0.5628], ["O", 0.7, 0.467, 0.9387], ["O", 0.2985, 0.4744, 0.6632], ["O", 0.0348, 0.7089, 0.9495], ["O", 0.5937, 0.6008, 0.6108], ["O", 0.3809, 0.2985, 0.8908], ["Hf", 0.174, 0.6395, 0.9089], ["Hf", 0.6922, 0.8359, 0.8363], ["Hf", 0.1405, 0.7781, 0.7106], ["O", 0.8796, 0.9836, 0.7648], ["Hf", 0.3374, 0.1238, 0.8585], ["Hf", 0.2681, 0.6408, 0.6398], ["O", 0.2436, 0.9716, 0.8891]]}, "structure_after_r2scan_melt": {"lattice_angstrom": [[11.361, 0.0, 0.0], [0.0, 11.361, 0.0], [0.0, 0.0, 30.931]], "sites_fractional": [["Ge", 0.9865, 0.0162, 0.4592], ["Ge", 0.2155, 0.2297, 0.4604], ["Ge", 0.0397, 0.4957, 0.4765], ["Ge", 0.2556, 0.7107, 0.4757], ["Ge", 0.4728, 0.9366, 0.4689], ["Ge", 0.7663, 0.2655, 0.4632], ["Ge", 0.5385, 0.5151, 0.4628], ["Ge", 0.7428, 0.729, 0.4656], ["Ge", 0.1152, 0.3737, 0.415], ["Ge", 0.3841, 0.115, 0.4254], ["Ge", 0.1058, 0.8779, 0.4123], ["Ge", 0.3824, 0.6187, 0.42], ["Ge", 0.6459, 0.3845, 0.4137], ["Ge", 0.8535, 0.1221, 0.4121], ["Ge", 0.6203, 0.8555, 0.4168], ["Ge", 0.8967, 0.6182, 0.4222], ["Ge", 0.9923, 0.2449, 0.3685], ["Ge", 0.2571, 0.0, 0.3718], ["Ge", 0.991, 0.7477, 0.3676], ["Ge", 0.2488, 0.4946, 0.3709], ["Ge", 0.5052, 0.2511, 0.3719], ["Ge", 0.7377, 0.9903, 0.3674], ["Ge", 0.4925, 0.741, 0.369], ["Ge", 0.766, 0.5107, 0.3689], ["Ge", 0.125, 0.125, 0.3214], ["Ge", 0.375, 0.375, 0.3214], ["Ge", 0.125, 0.625, 0.3214], ["Ge", 0.375, 0.875, 0.3214], ["Ge", 0.625, 0.125, 0.3214], ["Ge", 0.875, 0.375, 0.3214], ["Ge", 0.625, 0.625, 0.3214], ["Ge", 0.875, 0.875, 0.3214], ["Ge", 0.0, 0.0, 0.2755], ["Ge", 0.25, 0.25, 0.2755], ["Ge", 0.0, 0.5, 0.2755], ["Ge", 0.25, 0.75, 0.2755], ["Ge", 0.5, 0.0, 0.2755], ["Ge", 0.75, 0.25, 0.2755], ["Ge", 0.5, 0.5, 0.2755], ["Ge", 0.75, 0.75, 0.2755], ["Ge", 0.125, 0.375, 0.2296], ["Ge", 0.375, 0.125, 0.2296], ["Ge", 0.125, 0.875, 0.2296], ["Ge", 0.375, 0.625, 0.2296], ["Ge", 0.625, 0.375, 0.2296], ["Ge", 0.875, 0.125, 0.2296], ["Ge", 0.625, 0.875, 0.2296], ["Ge", 0.875, 0.625, 0.2296], ["Ge", 0.0, 0.25, 0.1837], ["Ge", 0.25, 0.0, 0.1837], ["Ge", 0.0, 0.75, 0.1837], ["Ge", 0.25, 0.5, 0.1837], ["Ge", 0.5, 0.25, 0.1837], ["Ge", 0.75, 0.0, 0.1837], ["Ge", 0.5, 0.75, 0.1837], ["Ge", 0.75, 0.5, 0.1837], ["Ge", 0.125, 0.125, 0.1377], ["Ge", 0.375, 0.375, 0.1377], ["Ge", 0.125, 0.625, 0.1377], ["Ge", 0.375, 0.875, 0.1377], ["Ge", 0.625, 0.125, 0.1377], ["Ge", 0.875, 0.375, 0.1377], ["Ge", 0.625, 0.625, 0.1377], ["Ge", 0.875, 0.875, 0.1377], ["Ge", 0.9997, 0.004, 0.0925], ["Ge", 0.2488, 0.2497, 0.0882], ["Ge", 0.0001, 0.5024, 0.0884], ["Ge", 0.2536, 0.7516, 0.0869], ["Ge", 0.498, 0.0037, 0.0886], ["Ge", 0.7582, 0.2454, 0.0921], ["Ge", 0.4975, 0.5076, 0.0909], ["Ge", 0.741, 0.7566, 0.0891], ["Ge", 0.1329, 0.3843, 0.0405], ["Ge", 0.3707, 0.128, 0.0384], ["Ge", 0.1276, 0.8873, 0.0447], ["Ge", 0.3942, 0.6363, 0.037], ["Ge", 0.6247, 0.3732, 0.0519], ["Ge", 0.8924, 0.1372, 0.0433], ["Ge", 0.6247, 0.8862, 0.0393], ["Ge", 0.8655, 0.6279, 0.0418], ["Ge", 0.9866, 0.2892, 0.9921], ["Ge", 0.218, 0.0273, 0.9907], ["Ge", 0.9894, 0.7719, 0.0026], ["Ge", 0.2916, 0.4797, 0.9955], ["Ge", 0.5014, 0.2724, 0.002], ["Ge", 0.7885, 0.9911, 0.0007], ["Ge", 0.526, 0.757, 0.982], ["Ge", 0.7499, 0.4786, 0.001], ["O", 0.6824, 0.8425, 0.7778], ["O", 0.0815, 0.505, 0.8661], ["Hf", 0.1591, 0.1109, 0.7612], ["O", 0.1311, 0.0776, 0.6966], ["O", 0.5569, 0.2131, 0.8701], ["Hf", 0.9655, 0.8517, 0.9088], ["O", 0.3433, 0.8505, 0.484], ["O", 0.0538, 0.7963, 0.8559], ["O", 0.9716, 0.2906, 0.5883], ["O", 0.9027, 0.2985, 0.4902], ["Hf", 0.5081, 0.0226, 0.5778], ["Hf", 0.582, 0.7313, 0.7404], ["Hf", 0.1059, 0.9, 0.6861], ["O", 0.2952, 0.2118, 0.7778], ["O", 0.5944, 0.0058, 0.6459], ["Hf", 0.9125, 0.4129, 0.8729], ["O", 0.8045, 0.8147, 0.8908], ["Hf", 0.9196, 0.0906, 0.8186], ["O", 0.8919, 0.677, 0.7867], ["Hf", 0.5321, 0.4829, 0.6625], ["O", 0.343, 0.0672, 0.8662], ["Hf", 0.8581, 0.8222, 0.7472], ["O", 0.8489, 0.5657, 0.894], ["Hf", 0.4232, 0.9861, 0.6717], ["Hf", 0.0736, 0.6257, 0.7051], ["Hf", 0.8231, 0.5116, 0.7565], ["O", 0.1384, 0.1391, 0.9622], ["Hf", 0.6819, 0.2351, 0.8173], ["O", 0.6255, 0.1565, 0.5884], ["O", 0.6672, 0.2568, 0.5074], ["O", 0.9818, 0.7767, 0.5624], ["O", 0.4525, 0.6982, 0.7884], ["O", 0.9142, 0.4738, 0.8133], ["Hf", 0.0837, 0.173, 0.8992], ["O", 0.9346, 0.0338, 0.5154], ["O", 0.7594, 0.0564, 0.9506], ["O", 0.4106, 0.1208, 0.623], ["O", 0.391, 0.5536, 0.6301], ["Hf", 0.0127, 0.2132, 0.5309], ["O", 0.955, 0.236, 0.8558], ["O", 0.7541, 0.0805, 0.8544], ["O", 0.9002, 0.9547, 0.7028], ["O", 0.5704, 0.3553, 0.6156], ["Hf", 0.3033, 0.6009, 0.7697], ["O", 0.0398, 0.7386, 0.95], ["O", 0.6777, 0.4864, 0.9491], ["Hf", 0.2833, 0.1737, 0.5723], ["Hf", 0.324, 0.5086, 0.5387], ["Hf", 0.1957, 0.881, 0.8237], ["O", 0.9978, 0.0194, 0.8951], ["O", 0.4081, 0.3831, 0.9788], ["O", 0.0608, 0.7275, 0.652], ["O", 0.1944, 0.244, 0.6262], ["O", 0.2182, 0.544, 0.4871], ["Hf", 0.0996, 0.6748, 0.5902], ["Hf", 0.38, 0.2198, 0.8413], ["O", 0.456, 0.1377, 0.7041], ["Hf", 0.5506, 0.2948, 0.5523], ["O", 0.4445, 0.8661, 0.6127], ["Hf", 0.8715, 0.8996, 0.5582], ["O", 0.9904, 0.175, 0.7629], ["O", 0.8564, 0.3733, 0.9894], ["O", 0.4842, 0.8419, 0.7013], ["O", 0.7306, 0.3564, 0.8684], ["Hf", 0.262, 0.4103, 0.6324], ["O", 0.4821, 0.6201, 0.7014], ["O", 0.1909, 0.746, 0.5296], ["O", 0.6427, 0.6161, 0.4861], ["O", 0.3409, 0.83, 0.8569], ["O", 0.4073, 0.657, 0.5397], ["O", 0.529, 0.9301, 0.5231], ["O", 0.9556, 0.2305, 0.6721], ["O", 0.1905, 0.723, 0.7992], ["O", 0.0386, 0.7883, 0.7328], ["O", 0.7862, 0.8288, 0.6137], ["O", 0.5202, 0.2461, 0.7927], ["O", 0.2145, 0.2738, 0.8701], ["O", 0.3199, 0.9988, 0.562], ["O", 0.1949, 0.2755, 0.517], ["O", 0.2452, 0.508, 0.9421], ["Hf", 0.5779, 0.3814, 0.9047], ["O", 0.1068, 0.4678, 0.666], ["O", 0.9014, 0.8919, 0.9785], ["Hf", 0.4529, 0.6876, 0.856], ["O", 0.3726, 0.4459, 0.7668], ["O", 0.0064, 0.3086, 0.9319], ["O", 0.3189, 0.5672, 0.8431], ["O", 0.3557, 0.3533, 0.577], ["O", 0.7315, 0.7936, 0.6971], ["O", 0.4991, 0.0321, 0.9496], ["O", 0.7338, 0.1496, 0.6827], ["Hf", 0.2462, 0.4519, 0.8835], ["O", 0.8889, 0.6268, 0.7062], ["Hf", 0.7084, 0.8898, 0.8401], ["O", 0.1023, 0.054, 0.8214], ["O", 0.578, 0.3388, 0.7004], ["Hf", 0.7025, 0.6476, 0.907], ["O", 0.4103, 0.3693, 0.8785], ["O", 0.7826, 0.8224, 0.5097], ["O", 0.061, 0.9528, 0.6298], ["Hf", 0.8453, 0.2329, 0.7269], ["O", 0.1358, 0.7488, 0.443], ["O", 0.5844, 0.2534, 0.9523], ["Hf", 0.9533, 0.3983, 0.6426], ["O", 0.8666, 0.0401, 0.6086], ["O", 0.6266, 0.732, 0.8541], ["O", 0.9201, 0.5591, 0.6163], ["O", 0.2555, 0.6604, 0.7074], ["O", 0.1119, 0.1104, 0.5694], ["O", 0.6697, 0.7138, 0.966], ["O", 0.7747, 0.1287, 0.7771], ["Hf", 0.3734, 0.7254, 0.6616], ["Hf", 0.0462, 0.125, 0.631], ["Hf", 0.7753, 0.9737, 0.657], ["Hf", 0.3408, 0.8186, 0.5565], ["O", 0.8786, 0.9183, 0.8045], ["O", 0.2575, 0.7381, 0.6078], ["O", 0.4583, 0.7713, 0.9286], ["O", 0.1141, 0.5469, 0.764], ["O", 0.8631, 0.4061, 0.7021], ["O", 0.2787, 0.8857, 0.6741], ["O", 0.3665, 0.3714, 0.6807], ["O", 0.2245, 0.9493, 0.7648], ["O", 0.4413, 0.1659, 0.5368], ["O", 0.1811, 0.5149, 0.5817], ["Hf", 0.0373, 0.627, 0.8183], ["O", 0.093, 0.1318, 0.4715], ["O", 0.5477, 0.5567, 0.8886], ["O", 0.4789, 0.4344, 0.5099], ["O", 0.2604, 0.9346, 0.9482], ["O", 0.6742, 0.5758, 0.6473], ["O", 0.7573, 0.3452, 0.7723], ["Hf", 0.4005, 0.9407, 0.909], ["Hf", 0.6257, 0.0914, 0.9135], ["Hf", 0.4282, 0.2994, 0.7379], ["O", 0.6711, 0.5858, 0.7532], ["Hf", 0.5796, 0.1998, 0.6544], ["Hf", 0.8087, 0.674, 0.6479], ["O", 0.5711, 0.9547, 0.8745]]}, "structure_after_r2scan": {"lattice_angstrom": [[11.361, 0.0, 0.0], [0.0, 11.361, 0.0], [0.0, 0.0, 30.931]], "sites_fractional": [["Ge", 0.9882, 0.0141, 0.4595], ["Ge", 0.2162, 0.2326, 0.4595], ["Ge", 0.0028, 0.483, 0.4761], ["Ge", 0.267, 0.7044, 0.4755], ["Ge", 0.4783, 0.9447, 0.4656], ["Ge", 0.7781, 0.282, 0.4647], ["Ge", 0.5424, 0.5218, 0.464], ["Ge", 0.7454, 0.7356, 0.4641], ["Ge", 0.118, 0.3852, 0.4157], ["Ge", 0.3774, 0.1139, 0.4241], ["Ge", 0.1015, 0.8657, 0.415], ["Ge", 0.3875, 0.6207, 0.4174], ["Ge", 0.6394, 0.3826, 0.4152], ["Ge", 0.8578, 0.1278, 0.414], ["Ge", 0.6256, 0.8621, 0.4152], ["Ge", 0.8835, 0.6108, 0.4205], ["Ge", 0.9984, 0.2508, 0.369], ["Ge", 0.2484, 0.9968, 0.3721], ["Ge", 0.9867, 0.7407, 0.3674], ["Ge", 0.2543, 0.4997, 0.3698], ["Ge", 0.5015, 0.2472, 0.3728], ["Ge", 0.7423, 0.9962, 0.3681], ["Ge", 0.4996, 0.746, 0.3673], ["Ge", 0.7552, 0.5072, 0.3675], ["Ge", 0.125, 0.125, 0.3214], ["Ge", 0.375, 0.375, 0.3214], ["Ge", 0.125, 0.625, 0.3214], ["Ge", 0.375, 0.875, 0.3214], ["Ge", 0.625, 0.125, 0.3214], ["Ge", 0.875, 0.375, 0.3214], ["Ge", 0.625, 0.625, 0.3214], ["Ge", 0.875, 0.875, 0.3214], ["Ge", 0.0, 0.0, 0.2755], ["Ge", 0.25, 0.25, 0.2755], ["Ge", 0.0, 0.5, 0.2755], ["Ge", 0.25, 0.75, 0.2755], ["Ge", 0.5, 0.0, 0.2755], ["Ge", 0.75, 0.25, 0.2755], ["Ge", 0.5, 0.5, 0.2755], ["Ge", 0.75, 0.75, 0.2755], ["Ge", 0.125, 0.375, 0.2296], ["Ge", 0.375, 0.125, 0.2296], ["Ge", 0.125, 0.875, 0.2296], ["Ge", 0.375, 0.625, 0.2296], ["Ge", 0.625, 0.375, 0.2296], ["Ge", 0.875, 0.125, 0.2296], ["Ge", 0.625, 0.875, 0.2296], ["Ge", 0.875, 0.625, 0.2296], ["Ge", 0.0, 0.25, 0.1837], ["Ge", 0.25, 0.0, 0.1837], ["Ge", 0.0, 0.75, 0.1837], ["Ge", 0.25, 0.5, 0.1837], ["Ge", 0.5, 0.25, 0.1837], ["Ge", 0.75, 0.0, 0.1837], ["Ge", 0.5, 0.75, 0.1837], ["Ge", 0.75, 0.5, 0.1837], ["Ge", 0.125, 0.125, 0.1377], ["Ge", 0.375, 0.375, 0.1377], ["Ge", 0.125, 0.625, 0.1377], ["Ge", 0.375, 0.875, 0.1377], ["Ge", 0.625, 0.125, 0.1377], ["Ge", 0.875, 0.375, 0.1377], ["Ge", 0.625, 0.625, 0.1377], ["Ge", 0.875, 0.875, 0.1377], ["Ge", 0.0029, 0.0016, 0.092], ["Ge", 0.2509, 0.2474, 0.0888], ["Ge", 0.0009, 0.5017, 0.0887], ["Ge", 0.2579, 0.749, 0.0879], ["Ge", 0.4996, 0.0005, 0.0883], ["Ge", 0.758, 0.243, 0.0919], ["Ge", 0.4992, 0.5045, 0.0909], ["Ge", 0.7449, 0.7508, 0.0884], ["Ge", 0.1345, 0.3806, 0.0411], ["Ge", 0.3718, 0.1199, 0.0392], ["Ge", 0.1283, 0.8813, 0.0455], ["Ge", 0.3924, 0.6323, 0.0365], ["Ge", 0.6275, 0.3702, 0.0515], ["Ge", 0.8939, 0.1325, 0.0426], ["Ge", 0.6266, 0.8832, 0.0385], ["Ge", 0.8681, 0.6222, 0.0412], ["Ge", 0.9929, 0.2834, 0.9914], ["Ge", 0.2209, 0.0189, 0.9923], ["Ge", 0.9917, 0.7664, 0.0022], ["Ge", 0.2918, 0.4753, 0.996], ["Ge", 0.4998, 0.2645, 0.0023], ["Ge", 0.7916, 0.9852, 0.9997], ["Ge", 0.5268, 0.7534, 0.9816], ["Ge", 0.7541, 0.4688, 0.0005], ["O", 0.6795, 0.8316, 0.7788], ["O", 0.0844, 0.4877, 0.8658], ["Hf", 0.163, 0.0924, 0.7621], ["O", 0.1401, 0.073, 0.6977], ["O", 0.5611, 0.205, 0.8707], ["Hf", 0.9727, 0.8418, 0.9073], ["O", 0.3629, 0.8443, 0.4831], ["O", 0.0561, 0.773, 0.8544], ["O", 0.9749, 0.281, 0.5885], ["O", 0.9224, 0.324, 0.4875], ["Hf", 0.5245, 0.0402, 0.5732], ["Hf", 0.5916, 0.7189, 0.739], ["Hf", 0.1155, 0.8919, 0.6913], ["O", 0.3034, 0.1838, 0.7797], ["O", 0.614, 0.0063, 0.6474], ["Hf", 0.9141, 0.4011, 0.8789], ["O", 0.8108, 0.8035, 0.8908], ["Hf", 0.9266, 0.0753, 0.8218], ["O", 0.8825, 0.671, 0.7911], ["Hf", 0.5239, 0.4709, 0.67], ["O", 0.3436, 0.0707, 0.8709], ["Hf", 0.8643, 0.8108, 0.7491], ["O", 0.8606, 0.5546, 0.9027], ["Hf", 0.4395, 0.9703, 0.6659], ["Hf", 0.0669, 0.6092, 0.7054], ["Hf", 0.8363, 0.5023, 0.7591], ["O", 0.1381, 0.1293, 0.9643], ["Hf", 0.6889, 0.2259, 0.8183], ["O", 0.6411, 0.1689, 0.59], ["O", 0.6964, 0.2802, 0.5131], ["O", 0.9959, 0.7774, 0.5624], ["O", 0.4673, 0.6918, 0.792], ["O", 0.9005, 0.4679, 0.8209], ["Hf", 0.0947, 0.1638, 0.9], ["O", 0.937, 0.0357, 0.5165], ["O", 0.7632, 0.0518, 0.9501], ["O", 0.4251, 0.1234, 0.6223], ["O", 0.3875, 0.5481, 0.6355], ["Hf", 0.0218, 0.2022, 0.5321], ["O", 0.9642, 0.2244, 0.8581], ["O", 0.7554, 0.0698, 0.8561], ["O", 0.9165, 0.9472, 0.7049], ["O", 0.5783, 0.3618, 0.6213], ["Hf", 0.3372, 0.5825, 0.7711], ["O", 0.0477, 0.735, 0.9503], ["O", 0.6754, 0.4791, 0.9505], ["Hf", 0.2926, 0.177, 0.571], ["Hf", 0.3511, 0.5264, 0.5478], ["Hf", 0.1903, 0.8473, 0.8181], ["O", 0.0024, 0.0097, 0.8936], ["O", 0.4081, 0.3768, 0.9794], ["O", 0.0888, 0.7185, 0.6532], ["O", 0.2013, 0.2385, 0.6266], ["O", 0.2662, 0.5497, 0.4937], ["Hf", 0.1326, 0.6981, 0.5897], ["Hf", 0.3866, 0.2158, 0.8426], ["O", 0.4664, 0.119, 0.7032], ["Hf", 0.5689, 0.3111, 0.5553], ["O", 0.4699, 0.8904, 0.606], ["Hf", 0.8778, 0.8916, 0.5597], ["O", 0.9988, 0.1639, 0.7666], ["O", 0.8619, 0.3671, 0.9839], ["O", 0.4929, 0.8108, 0.6934], ["O", 0.7353, 0.3428, 0.8708], ["Hf", 0.2573, 0.406, 0.6346], ["O", 0.4583, 0.5947, 0.7169], ["O", 0.2201, 0.747, 0.5319], ["O", 0.6473, 0.6242, 0.4845], ["O", 0.3342, 0.8241, 0.8548], ["O", 0.4466, 0.6679, 0.5475], ["O", 0.5429, 0.9443, 0.5187], ["O", 0.9629, 0.2182, 0.6732], ["O", 0.1922, 0.6796, 0.7969], ["O", 0.0402, 0.7739, 0.7355], ["O", 0.7938, 0.8207, 0.6148], ["O", 0.5261, 0.2322, 0.7928], ["O", 0.2157, 0.2698, 0.8692], ["O", 0.3372, 0.0101, 0.5559], ["O", 0.1986, 0.2661, 0.5181], ["O", 0.2449, 0.505, 0.9428], ["Hf", 0.5816, 0.3737, 0.9061], ["O", 0.0966, 0.4577, 0.6639], ["O", 0.8984, 0.8813, 0.9777], ["Hf", 0.4609, 0.6829, 0.8599], ["O", 0.3637, 0.4142, 0.7734], ["O", 0.0179, 0.2991, 0.9328], ["O", 0.3344, 0.5629, 0.8458], ["O", 0.3593, 0.3601, 0.5805], ["O", 0.7372, 0.8019, 0.6991], ["O", 0.5012, 0.0125, 0.9493], ["O", 0.7458, 0.1446, 0.6858], ["Hf", 0.2511, 0.4464, 0.8841], ["O", 0.8849, 0.6312, 0.7055], ["Hf", 0.7136, 0.8804, 0.8405], ["O", 0.1077, 0.0225, 0.8209], ["O", 0.5765, 0.3268, 0.7054], ["Hf", 0.7104, 0.6383, 0.9081], ["O", 0.4138, 0.3608, 0.881], ["O", 0.7918, 0.8201, 0.5098], ["O", 0.0847, 0.9431, 0.6321], ["Hf", 0.8563, 0.223, 0.729], ["O", 0.1357, 0.7432, 0.4488], ["O", 0.5819, 0.2411, 0.9529], ["Hf", 0.9473, 0.3831, 0.6432], ["O", 0.8824, 0.0314, 0.6098], ["O", 0.6339, 0.724, 0.8554], ["O", 0.8703, 0.5304, 0.623], ["O", 0.2457, 0.636, 0.7139], ["O", 0.1216, 0.1041, 0.5694], ["O", 0.6689, 0.7104, 0.9645], ["O", 0.7856, 0.1199, 0.7792], ["Hf", 0.3583, 0.7056, 0.6699], ["Hf", 0.0574, 0.1135, 0.6327], ["Hf", 0.7877, 0.9668, 0.6592], ["Hf", 0.3728, 0.826, 0.5548], ["O", 0.8799, 0.9081, 0.8065], ["O", 0.2902, 0.7527, 0.6091], ["O", 0.4575, 0.7606, 0.9271], ["O", 0.0478, 0.5213, 0.7609], ["O", 0.8675, 0.3952, 0.7044], ["O", 0.29, 0.8766, 0.6777], ["O", 0.361, 0.3641, 0.6848], ["O", 0.2118, 0.9217, 0.759], ["O", 0.4598, 0.1871, 0.5377], ["O", 0.1924, 0.5308, 0.5861], ["Hf", 0.0303, 0.6063, 0.8189], ["O", 0.0945, 0.13, 0.4703], ["O", 0.5571, 0.546, 0.8881], ["O", 0.4972, 0.4464, 0.5144], ["O", 0.2615, 0.931, 0.9479], ["O", 0.6349, 0.6027, 0.6582], ["O", 0.7663, 0.3362, 0.7743], ["Hf", 0.3965, 0.9327, 0.9074], ["Hf", 0.6266, 0.0814, 0.9136], ["Hf", 0.4268, 0.2737, 0.7389], ["O", 0.683, 0.5767, 0.7502], ["Hf", 0.5915, 0.1943, 0.6564], ["Hf", 0.7894, 0.6668, 0.6506], ["O", 0.5694, 0.9459, 0.8729]]}, "definitions": "The barrier for holes is the channel's valence edge less the insulator's, and that for electrons is the insulator's conduction edge less the channel's. By our own rule, the glass's valence edge passes over one filled level for every 20 anions, which in oxides usually puts it 0.2 to 0.7 eV under the highest, and with nitrogen can put it further. Its conduction edge passes over up to as many empty levels that are spread over fewer than ten atoms.", "run_times": ["r²SCAN and HSE06 on the channel's crystal in our DFT code (8 atoms): 44 s on 16 vCPUs (Intel Xeon).", "melt, quench and vibrations of the glass with PET-MAD, 6 runs (99 atoms): 858 to 1,550 s each on 4 vCPUs (AMD EPYC, Intel Xeon).", "r²SCAN relaxation of the glass in our DFT code, 6 runs (99 atoms): 121 to 575 s each on 16 vCPUs (AMD EPYC, Intel Xeon).", "levels of the glass in our DFT code, once with HSE06 and twice with dielectric-dependent PBE0, 6 runs (99 atoms): 457 to 883 s each on 16 vCPUs (AMD EPYC, Intel Xeon).", "melt and quench of the insulator on the channel with PET-MAD, 10 runs (227 atoms): 602 to 954 s each on 16 vCPUs (AMD EPYC, Intel Xeon).", "r²SCAN dynamics of the stack in our DFT code, 390 runs (227 atoms): 881 to 5,518 s each on 16 vCPUs (AMD EPYC, Intel Xeon).", "r²SCAN relaxation of the stack in our DFT code, 20 runs (227 atoms): 292 to 888 s each on 16 vCPUs (AMD EPYC, Intel Xeon)."]}